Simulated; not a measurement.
{"formula": "Y6ScAl2", "space_group": "C2/m", "property": "magnetic ground state among collinear orders", "method": {"name": "r²SCAN", "program": "dft", "known_error": "On metals with no moment on V to Ni or in an f shell in our tests, it told rightly whether a magnet has a net moment or is an antiferromagnet in 4 of 7, gave moments to 7 of 18 that have no magnetic order, and made weak magnets' moments several times too large. Its competing phases and elements may have used any of our builds. Put on one zero, their energies agreed within 0.13 meV per atom in nine of ten, but about one magnetic run in fifty ended in another state."}, "notes": ["The moments are spins alone, and a site's is that within a sphere whose radius is about 0.4 of its atom's shortest bond.", "A label such as Y1 counts that element's sites, in the structure's order."], "caution": "Some of these results are doubtful; see the notes after them.", "structure": {"cell": {"a": 12.497, "b": 3.626, "c": 11.691, "beta": 107.87}, "sites": [["Y", "4i", 0.0296, 0, 0.3293], ["Y", "4i", 0.3103, 0, 0.4021], ["Y", "4i", 0.3224, 0, 0.119], ["Sc", "2a", 0, 0, 0], ["Al", "4i", 0.3549, 0, 0.8165]], "relaxed_in": "r²SCAN", "starting_structure": "a calculated one from the Alexandria database"}, "values": {"magnetic_order": "antiferromagnetic", "kind_of_order_is_decided_in_this_method": false, "net_moment_μB_per_formula_unit": 0.0, "site_moments_μB": {"Y1": [0.1, -0.1], "Y2": [0.15, -0.15], "Y3": [0.07, -0.07]}, "list_of_orders": [{"order": "parallel spins", "energy_meV_per_magnetic_atom": 0}, {"order": "parallel spins on Y2 with Y1 and the smaller Y2 opposed", "energy_meV_per_magnetic_atom": 1.8}, {"order": "spins opposed in none of the Y1–Y2 pairs at 3.64 Å, none at 3.66 Å and all of the Y1–Y1 pairs at 7.37 Å", "energy_meV_per_magnetic_atom": 4.7}]}, "ground_state": {"method": "r²SCAN", "program": "dft", "energy_above_hull_meV_per_atom": 58}, "notes_on_the_results": {"notes": ["By their coarse meshes of k-points, the list's energies can be several meV off.", "The magnetic order is undecided, since the lowest states are too close to rank with confidence. One of them has a net moment of 1.2 μB per formula unit, and the values are for another. Spins are parallel out to 3.35 Å, and opposed in all of the Y2–Y2 pairs at 3.59 Å and in none of the Y1–Y2 pairs at 3.60 Å. DFT often gives a metal weak moments that the real one lacks, so this one's may not be real.", "This is the lowest state found from 13 collinear starts. The list's distances and energies, per magnetic atom, are from rougher runs with fewer k-points, on the structure relaxed from parallel spins. The order that ends lowest has all of Y1–Y2 at 3.64 Å, none at 3.66 Å and none of Y1–Y1 at 7.37 Å opposed. With the two compared states relaxed and with the full k-points, this state lies 2.4 meV per magnetic atom below parallel spins. The list leaves out the state without moments, which lies at +15.9. The atoms that count as magnetic here are 2/3 of the Y."]}}